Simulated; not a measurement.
{"what": "The passage of one Re atom through monolayer 1T-TiS₂ with two S vacancies, one in each face and as close as they can be.", "series": ["Metals through monolayer 1T-TiS₂ with two S vacancies, one in each face and as close as they can be (the metal changes)", "Re through openings in monolayer 1T-TiS₂ (the opening changes)", "Re through sheets with two chalcogen vacancies, one in each face and as close as they can be (the sheet changes)"], "method": "Plane-wave PAW DFT in our DFT code, with a smooth cutoff about 420 eV, Gaussian smearing of 0.05 eV, a dipole correction and a search for lower electronic states at each minimum and top. Structures, and every value that names no other method, are from r²SCAN+rVV10 on a shifted 2×2 k-mesh, at its own lattice constant. The values of HSE06+rVV10, rev-vdW-DF2, RPBE are single points at those structures, and not their own minima or saddles. HSE06's rVV10 has our DFT code's own fitted damping. RPBE has no dispersion. Each value under energies includes the change that r²SCAN+rVV10 gave on a shifted 4×4 k-mesh. The periodic cell is neutral, with one guest, and the sheet free-standing, with no substrate, metal film or field. Energies are static, with no zero-point or thermal terms, and with collinear spin and no spin–orbit coupling.", "search": "The learned potential PET-MAD-S 1.6 proposed the structures: it dropped the atom on up to ten spots of each face (or of one, where they're alike) and put it at 16 random places in the sheet, all within 3.2 Å of the defect's middle, and relaxed 14 ways through, of which 3 had their minima relaxed in DFT. The minima and tops given here were then relaxed in r²SCAN+rVV10, with every atom free and the cell fixed, the tops by a climbing elastic band. The atom was also dropped into the widest channel in r²SCAN+rVV10 itself. The path is the lowest over all those hops, which may be joined through copies by symmetry. Hops that looked far lower than the highest weren't climbed. No path was tried on which the atom stays behind in place of one of the sheet's, so a lower route may exist. The landings and the path were chosen on the coarser k-mesh. In choosing the deepest minimum, one more within 0.15 eV of the lowest was also compared on the finer one.", "lab_check": "The barriers are unchecked, as we found no measured one for a metal's passage through a known opening. Against related measurements, mostly on supported sheets or bulk crystals, r²SCAN+rVV10 missed two of our marks. Taking a top under the free atom's energy plus 0.3 eV as passable, it gave 4 of 5 reported outcomes (3 of them inferred with DFT's help), but not the only one that was blocked, Au at bilayer silica. For K on graphene it gave a binding 46% (0.46 eV) stronger, and a height just over 7% lower, than those on graphite, against marks of 25% and 7%. It met our marks on 6 bond lengths in graphene's holes (1.2% off on average; 4 are EXAFS fits of N-doped carbon powders) and on adatoms' sites and magnetism (5 of 6 right, but not Co's site).", "known_errors": "The search can miss a lower path or minimum. A second one, with other random starts and twice the effort, moved 5 of 58 random cases' barriers by over 0.1 eV: one down by 0.4 eV (53%), and four up by 8 to 14%. Another learned potential led DFT to a barrier over 0.1 eV lower in 2 of 27 (by 4 to 5%), and to such a deeper minimum in 1 of 28 (by 7% of its binding). Cells about twice as large moved 10 barriers by 0.05 eV on average (1.5% of their mean, but 45% of the smallest), and their binding energies by up to 7%, though the cases that depend most on the k-mesh weren't among them. In 4 cases VASP, on the same structures, differed by up to 0.02 eV in the barrier (at most 8%) and up to 0.13 eV in the binding energy (29% of that one).", "definitions": "A minimum counts if the guest has pulled none of the sheet's atoms from its place and lies within 4.0 Å of the defect's axis, or else only where no other was found. A landing is the lowest such one that an atom dropped from that side relaxed into, which can lie within the sheet, or at which the proposed paths stopped at over 1.9 Å from the middle on that side, if the way from there has the same top. A barrier is the path's top over that landing, so it leaves out the energy to get away again afterwards. The binding energy is the free atom's and the empty sheet's, less that of the deepest minimum that counts, which needn't lie on the path. A height is over the sheet's middle plane, as that lies about the atom. The solid metal is hcp Re.", "empty_sheet": {"cell": "Ti16S30", "unstrained_lattice_constant_A": 3.411, "faces_are_alike": true, "widest_straight_channel_radius_to_the_nuclei_A": 2.22, "cell_moment_muB": {"r²SCAN+rVV10": 4.0, "HSE06+rVV10": 4.0, "rev-vdW-DF2": 3.29, "RPBE": 3.78}, "work_function_of_the_upper_face_eV": 5.61, "about": "This is the lowest form that was found from starts near the plain cut. One whose atoms have hopped to other sites could be lower.", "largest_move_as_the_opening_relaxed_A": 0.51}, "free_atom_moment_muB": {"r²SCAN+rVV10": 5.0, "HSE06+rVV10": 5.0, "rev-vdW-DF2": 5.0, "RPBE": 5.0}, "outcome": "A trap lies on the path, out of which the atom has to climb about 1.3 eV in r²SCAN+rVV10, more than the barrier from above. In r²SCAN+rVV10 the cell's moment is 3 μB at the upper landing and 1 at the top, so the barrier assumes that the spin changes freely on the way. In its deepest minimum the guest has opened a bond of the sheet, and pushed one S 2.4 Å from its site. That minimum still counts, as each atom keeps at least half of its bonds.", "energies": {"barrier_from_above_eV": {"r²SCAN+rVV10": 0.96, "HSE06+rVV10": 0.96, "rev-vdW-DF2": 0.87, "RPBE": 0.97}, "top_over_the_free_atom_eV": {"r²SCAN+rVV10": -3.94, "HSE06+rVV10": -3.43, "rev-vdW-DF2": -4.43, "RPBE": -3.42}, "top_over_the_deepest_minimum_eV": {"r²SCAN+rVV10": 1.41, "HSE06+rVV10": 1.47, "rev-vdW-DF2": 1.26, "RPBE": 1.47}, "top_over_the_solid_metal_eV": {"r²SCAN+rVV10": 4.02}, "deepest_minimum_over_an_adatom_on_the_perfect_sheet_eV": {"HSE06+rVV10": -0.62, "rev-vdW-DF2": -0.41, "RPBE": -0.57}, "top_over_an_adatom_on_the_perfect_sheet_eV": {"r²SCAN+rVV10": 0.92, "HSE06+rVV10": 0.86, "rev-vdW-DF2": 0.85, "RPBE": 0.89}}, "landing_from_above": {"height_A": 1.54, "nearest_neighbours_A": {"S": [2.32, 2.46, 2.53, 2.64], "Ti": [2.34, 2.67, 2.9]}, "guest_hirshfeld_moment_muB": 0.14, "guest_bader_charge_e": 0.27, "sheet_bonds_opened": ["S–Ti from 2.35 to 3.46 Å", "S–Ti from 2.51 to 4.29 Å"], "sheet_bonds_made": ["S–Ti from 4.40 to 2.40 Å"], "largest_move_of_a_sheet_atom_A": 2.0, "cell_moment_muB": {"r²SCAN+rVV10": 3.0, "HSE06+rVV10": 3.0, "rev-vdW-DF2": 2.3, "RPBE": 2.8}, "work_function_of_the_upper_face_eV": 5.45}, "deepest_minimum": {"height_A": 0.7, "nearest_neighbours_A": {"Ti": [2.38, 2.38, 3.08, 3.19], "S": [2.41, 2.42, 2.46, 2.46]}, "guest_hirshfeld_moment_muB": 0.02, "guest_bader_charge_e": 0.3, "sheet_bonds_opened": ["S–Ti from 2.35 to 4.27 Å", "S–Ti from 2.51 to 3.95 Å", "S–Ti from 2.51 to 4.01 Å"], "sheet_bonds_made": ["S–Ti from 4.42 to 2.49 Å", "S–Ti from 3.98 to 2.80 Å"], "largest_move_of_a_sheet_atom_A": 2.4, "cell_moment_muB": {"r²SCAN+rVV10": 3.0, "HSE06+rVV10": 3.0, "rev-vdW-DF2": 2.4, "RPBE": 2.7}, "work_function_of_the_upper_face_eV": 5.46}, "top_of_the_path": {"height_A": 1.53, "nearest_neighbours_A": {"Ti": [2.29, 2.45, 3.1], "S": [2.33, 2.61]}, "guest_hirshfeld_moment_muB": 0.02, "guest_bader_charge_e": -0.04, "sheet_bonds_opened": ["S–Ti from 2.51 to 4.01 Å"], "largest_move_of_a_sheet_atom_A": 1.28, "cell_moment_muB": {"r²SCAN+rVV10": 1.0, "HSE06+rVV10": 1.0, "rev-vdW-DF2": 0.9, "RPBE": 0.96}, "work_function_of_the_upper_face_eV": 5.51, "energy_of_bending_the_sheet_alone_eV": 2.79}, "lower_minimum_with_an_atom_of_the_sheet_out_of_its_place": {"under_the_deepest_that_counts_eV": 0.37, "height_A": -0.98, "from_the_axis_A": 2.53, "nearest_neighbours_A": {"S": [2.28, 2.33, 2.34, 2.46], "Ti": [2.39, 2.8, 2.81]}, "sheet_bonds_opened": ["S–Ti from 2.42 to 4.01 Å", "S–Ti from 2.51 to 5.13 Å", "S–Ti from 2.35 to 3.88 Å"], "sheet_bonds_made": ["S–Ti from 4.42 to 2.41 Å"]}, "path": {"about": "From above to below, in r²SCAN+rVV10, without the finer mesh. Energies count from the landing from above, and the images' include the smearing's entropy.", "steps": [{"minimum_eV": 0.0, "height_A": 1.54, "nearest_neighbours_A": {"S": [2.32, 2.46, 2.53, 2.64], "Ti": [2.34, 2.67, 2.9]}}, {"hop": "climbed", "top_eV": 0.66, "images_height_A": [1.54, 1.66, 1.63, 1.57, 1.49, 1.63, 1.63], "images_eV": [0.01, 0.42, 0.66, 0.32, 0.14, 0.14, -0.35], "images_cell_moment_muB": [3.0, 3.0, 0.9, 1.0, 1.0, 1.0, 1.0]}, {"minimum_eV": -0.35, "height_A": 1.63, "nearest_neighbours_A": {"S": [2.31, 2.4, 2.45, 2.53], "Ti": [2.36, 2.59, 2.87]}}, {"hop": "climbed", "top_eV": 0.95, "images_height_A": [1.63, 1.52, 1.5, 1.63, 1.63, 1.59, 1.53, 1.3, 1.22], "images_eV": [-0.35, 0.02, 0.2, 0.31, 0.22, 0.56, 0.96, 0.42, 0.18], "images_cell_moment_muB": [1.0, 1.0, 1.0, 1.0, 3.0, 1.0, 1.0, 1.0, 1.0], "its_dips_relaxed": [{"minimum_eV": 0.14, "height_A": 1.62, "nearest_neighbours_A": {"Ti": [2.38, 2.53, 2.76], "S": [2.4, 2.41, 2.48, 2.49]}}]}, {"minimum_eV": 0.18, "height_A": 1.22, "nearest_neighbours_A": {"S": [2.31, 2.43, 2.49], "Ti": [2.36, 2.65, 2.92]}}, {"hop": "climbed", "top_eV": 0.5, "images_height_A": [1.22, 1.31, 1.39, 1.15, 0.95], "images_eV": [0.18, 0.5, 0.3, 0.09, -0.3], "images_cell_moment_muB": [1.0, 1.0, 3.0, 3.0, 3.0]}, {"minimum_eV": -0.3, "height_A": 0.95, "nearest_neighbours_A": {"S": [2.3, 2.41, 2.48, 2.52], "Ti": [2.48, 2.49, 3.03]}}, {"hop": "climbed", "top_eV": 0.87, "images_height_A": [0.95, 1.23, 1.25, 1.57, 0.92, 0.03, -0.0], "images_eV": [-0.3, -0.14, -0.34, -0.06, 0.27, 0.87, 0.69], "images_cell_moment_muB": [3.0, 3.0, 3.0, 1.4, 1.0, 5.0, 5.0], "its_dips_relaxed": [{"minimum_eV": -0.34, "height_A": 1.25, "nearest_neighbours_A": {"S": [2.17, 2.38, 2.4], "Ti": [2.44, 2.59, 3.08, 3.12]}}]}, {"minimum_eV": 0.69, "height_A": -0.0, "nearest_neighbours_A": {"S": [2.49, 2.49, 2.52, 2.52], "Ti": [2.56, 2.56, 2.71]}}, {"hop": "climbed", "top_eV": 0.87, "images_height_A": [-0.0, 0.08, -0.03, -0.66, -1.31, -1.52, -1.29, -1.21, -0.95], "images_eV": [0.69, 0.77, 0.87, 0.5, 0.09, -0.03, -0.02, -0.21, -0.3], "images_cell_moment_muB": [5.0, 5.0, 5.0, 1.0, 1.0, 3.0, 3.0, 3.0, 3.0]}, {"minimum_eV": -0.3, "height_A": -0.95, "nearest_neighbours_A": {"S": [2.3, 2.41, 2.48, 2.52], "Ti": [2.48, 2.49, 3.03]}}, {"hop": "a copy of another by symmetry", "top_eV": 0.5, "images_height_A": [-0.95, -1.15, -1.39, -1.31, -1.22], "images_eV": [-0.3, 0.09, 0.3, 0.5, 0.18], "images_cell_moment_muB": [3.0, 3.0, 3.0, 1.0, 1.0]}, {"minimum_eV": 0.18, "height_A": -1.22, "nearest_neighbours_A": {"S": [2.31, 2.43, 2.49], "Ti": [2.36, 2.65, 2.92]}}, {"hop": "a copy of another by symmetry", "top_eV": 0.95, "images_height_A": [-1.22, -1.3, -1.53, -1.59, -1.63, -1.63, -1.5, -1.52, -1.63], "images_eV": [0.18, 0.42, 0.96, 0.56, 0.22, 0.31, 0.2, 0.02, -0.35], "images_cell_moment_muB": [1.0, 1.0, 1.0, 1.0, 3.0, 1.0, 1.0, 1.0, 1.0], "its_dips_relaxed": [{"minimum_eV": 0.14, "height_A": -1.62, "nearest_neighbours_A": {"Ti": [2.38, 2.53, 2.76], "S": [2.4, 2.41, 2.48, 2.49]}}]}, {"minimum_eV": -0.35, "height_A": -1.63, "nearest_neighbours_A": {"S": [2.31, 2.4, 2.45, 2.53], "Ti": [2.36, 2.59, 2.87]}}, {"hop": "a copy of another by symmetry", "top_eV": 0.66, "images_height_A": [-1.63, -1.63, -1.49, -1.57, -1.63, -1.66, -1.54], "images_eV": [-0.35, 0.14, 0.14, 0.32, 0.66, 0.42, 0.01], "images_cell_moment_muB": [1.0, 1.0, 1.0, 1.0, 0.9, 3.0, 3.0]}, {"minimum_eV": 0.0, "height_A": -1.54, "nearest_neighbours_A": {"S": [2.32, 2.46, 2.53, 2.64], "Ti": [2.34, 2.67, 2.9]}}], "crosses_this_far_from_the_axis_A": 0.3, "higher_paths_tops_eV": [1.05, 1.07, 1.24]}, "structures": {"about": "Cartesian positions in Å, from r²SCAN+rVV10, of the guest and of 24 of the sheet's atoms about its way.", "cell": [[13.645, 0.0, 0.0], [-6.822, 11.817, 0.0], [0.0, 0.0, 17.0]], "empty": ["Ti -1.10 1.92 0.00", "S -0.89 3.58 1.48", "S -2.65 2.56 -1.48", "Ti 2.64 -4.57 0.00", "Ti 1.10 -1.92 0.00", "S 2.65 -2.56 1.48", "S 0.89 -3.58 -1.48", "Ti 2.85 1.65 -0.14", "S 4.23 0.52 1.38", "S 2.38 -0.47 -1.25", "Ti 0.89 4.48 -0.01", "S 2.57 3.41 1.38", "S 0.79 2.30 -1.25", "Ti 4.32 -1.47 -0.01", "S 4.27 -3.44 -1.43", "S 4.38 2.52 -1.50", "Ti -4.32 1.47 0.01", "S -2.38 0.47 1.25", "S -4.23 -0.52 -1.38", "Ti -0.89 -4.48 0.01", "S 0.85 -5.42 1.43", "Ti -2.85 -1.65 0.14", "S -0.79 -2.30 1.25", "S -2.57 -3.41 -1.38"], "landing_from_above": ["Re 1.30 1.73 1.00", "Ti -0.63 2.10 -0.81", "S -0.67 3.20 1.25", "S -2.80 2.50 -1.52", "Ti 2.61 -4.51 0.14", "Ti 0.99 -1.67 0.07", "S 2.57 -2.45 1.51", "S 0.78 -3.55 -1.24", "Ti 2.39 1.42 -1.05", "S 3.58 0.64 1.07", "S 2.35 -0.84 -1.69", "Ti 1.00 4.39 -0.11", "S 2.50 3.62 1.63", "S 0.96 2.83 -2.30", "Ti 4.25 -1.57 -0.06", "S 4.22 -3.52 -1.36", "S 4.34 2.68 -1.50", "Ti -4.61 1.65 -0.08", "S -0.65 0.07 0.34", "S -4.04 -0.46 -0.99", "Ti -0.82 -4.48 0.34", "S 0.92 -5.47 1.66", "Ti -2.59 -1.75 0.40", "S -0.76 -2.57 1.71", "S -2.51 -3.39 -1.12"], "deepest_minimum": ["Re 1.71 -0.07 0.41", "Ti -1.03 1.55 0.14", "S -0.87 3.34 1.63", "S -2.55 2.44 -1.26", "Ti 2.47 -4.51 0.04", "Ti 1.66 -1.74 -1.28", "S 2.21 -2.29 1.23", "S 0.81 -3.90 -1.67", "Ti 3.17 0.76 -1.27", "S 3.86 0.57 1.28", "S 2.62 -0.62 -3.01", "Ti 0.97 4.44 0.40", "S 2.60 3.68 1.80", "S 1.12 2.02 -0.75", "Ti 4.37 -1.61 0.39", "S 4.16 -3.33 -1.25", "S 4.45 2.71 -1.41", "Ti -4.38 1.52 0.23", "S -2.56 0.43 1.56", "S -4.39 -0.42 -1.35", "Ti -0.85 -4.74 -0.17", "S 0.76 -5.34 1.46", "Ti -2.86 -1.36 0.02", "S -0.44 -0.77 -0.56", "S -2.52 -3.36 -1.26"], "top_of_the_path": ["Re 1.15 -0.15 1.36", "Ti -0.75 1.91 0.03", "S -0.85 3.61 1.48", "S -2.60 2.39 -1.22", "Ti 2.52 -4.40 -0.12", "Ti 1.09 -1.59 -0.42", "S 2.51 -2.37 1.31", "S 0.85 -3.67 -1.65", "Ti 2.34 1.27 -0.25", "S 3.95 0.42 1.40", "S 2.65 -0.54 -1.81", "Ti 0.91 4.55 -0.02", "S 2.47 3.38 1.32", "S 0.79 2.56 -1.54", "Ti 4.31 -1.52 -0.15", "S 4.29 -3.46 -1.49", "S 4.28 2.43 -1.45", "Ti -4.58 1.66 0.03", "S -1.16 0.18 1.51", "S -4.03 -0.45 -0.98", "Ti -0.86 -4.43 -0.13", "S 0.87 -5.40 1.37", "Ti -2.63 -1.73 0.42", "S -0.66 -2.66 1.34", "S -2.58 -3.31 -1.30"]}, "run_times": ["relaxation with r²SCAN+rVV10 in our DFT code (3 atoms): 6 s on 8 vCPUs (AMD EPYC).", "starting structures, relaxed by the learned potential PET-MAD-S 1.6 (46 atoms): 52 s on 4 vCPUs (AMD EPYC).", "r²SCAN+rVV10 relaxations in our DFT code, with searches for lower electronic states, 40 runs (46 to 47 atoms): 158 to 1,260 s each on 16 vCPUs (AMD EPYC, AMD EPYC 9755, Intel Xeon).", "a search for resting places and paths, by the learned potential PET-MAD-S 1.6 (47 atoms): 2,058 s on 8 vCPUs (AMD EPYC).", "r²SCAN+rVV10 climbing elastic band in our DFT code, with a search for lower electronic states at its top, 21 runs (47 atoms): 750 to 5,225 s each on 16 vCPUs (AMD EPYC, AMD EPYC 9755, Intel Xeon).", "single points in our DFT code, with searches for lower electronic states, by r²SCAN+rVV10, rev-vdW-DF2, RPBE, 6 runs (1 to 47 atoms): 47 to 1,088 s each on 16 vCPUs (AMD EPYC, AMD EPYC 9755, Intel Xeon).", "HSE06+rVV10 single point in our DFT code, started from r²SCAN+rVV10's, with searches for lower electronic states, 3 runs (47 atoms): 80 to 116 s each on one H100.", "single points in our DFT code, with searches for lower electronic states, by r²SCAN+rVV10 (46 atoms): 377 s on 16 vCPUs (AMD EPYC 9755).", "HSE06+rVV10 single point in our DFT code, started from r²SCAN+rVV10's, with searches for lower electronic states, 2 runs (1 to 46 atoms): 14 to 67 s each on one H200.", "r²SCAN+rVV10 relaxation of the solid metal in our DFT code (2 atoms): 32 s on 8 vCPUs (AMD EPYC)."]}